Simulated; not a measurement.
{"formula": "CdZn3S4", "space_group": "P-43m", "property": "point defect", "of": {"defect": "Cd on Zn's site"}, "method": {"name": "r²SCAN supercell at one k-point, searched from several starting structures in PBEsol, corrected for its size, and set against HSE06's band edges", "program": "VASP 6.6.1, with our DFT code for the band edges and the permittivity, and pydefect 0.10.1 for the correction", "known_error": "This sort of defect wasn't checked systematically, but donors' levels deeper than 0.1 eV were 0.4 eV from measured ones on average, and anion vacancies' 0.6 eV; formation energies were 0.5 eV off for Schottky and Frenkel pairs, nearly all in halides, and a like calculation of neutral oxygen vacancies was 0.8 eV off."}, "notes": ["An electron that might trap itself beside it wasn't sought. Only the nearest neighbours are listed, so longer bonds may be left out. HSE06 often makes so wide a gap too narrow, by a few tenths of an eV or, in the widest, by over 2 eV, so levels may lie further from one edge or both than is given, and one just inside the true gap may be missed. The edges' error also passes into the formation energies of charged states, and of those with a shallow or localised carrier.", "The remaining notes are on the crystal's structure and ground state.", "The gap in r²SCAN is typically 20 to 30% too narrow, by our tests."], "caution": "Some of these results are doubtful; see the notes after them.", "structure": {"cell": {"a": 5.511}, "sites": [["Cd", "1a", 0, 0, 0], ["Zn", "3c", 0, 0.5, 0.5], ["S", "4e", 0.2625, 0.2625, 0.2625]], "relaxed_in": "r²SCAN", "starting_structure": "a calculated one from the Materials Project"}, "values": {"host_band_gap_eV": 2.94, "stable_charges": [0], "transition_levels": [], "formation_energy_with_fermi_level_at_valence_band_top_eV": {"0": 0.06}, "formation_energy_with_fermi_level_in_mid_gap_eV": 0.06, "growth_for_these_energies": {"favours_the_defect": "most", "chemical_potentials_from_elements_at_0_K_eV": {"Cd": 0.0, "Zn": -0.34}, "in_equilibrium_with": ["the phases into which the crystal would decompose, in its place", "solid CdS from the Materials Project", "solid ZnS from the Materials Project"]}}, "ground_state": {"method": "r²SCAN", "program": "our DFT code", "energy_above_hull_meV_per_atom": 18, "magnetic_order": "none"}, "notes_on_the_results": {"notes": ["Charges from +2 to −2 were calculated, in a supercell of 48 atoms whose images lie 9.5 Å apart. There, at one mean-value k-point, away from Γ, VASP relaxed 17 defect structures with PBEsol, and then, with r²SCAN, the best at each charge that the defect held. A relaxation stops, often at its first step in the second functional, once it is predicted to gain under 4 meV more in the first or 8 meV in the second, and that gain is counted. One that runs out of steps may have up to 50 meV left. The size correction (after Kumagai and Oba) uses a static permittivity of 8.8.", "Aligned by the mean electrostatic potential, HSE06's valence-band top lies 0.44 eV below r²SCAN's, and its conduction-band bottom 0.20 eV above r²SCAN's, whose gap is 2.30 eV with the supercell's settings. Unless it is said below, a deep level stays put while those edges move, so its depth changes by that edge's shift.", "The defect is neutral at every Fermi level, with no level in the gap.", "At a charge of 0, it has 4 S at 2.51 Å, where Zn had 4 S at 2.35 Å.", "These energies put the crystal 18 meV per atom above its competing phases of other formulas, which is within the functional's error, so it is taken as level with them, which narrows the chemical potentials' range or fixes them.", "With the Fermi level at the valence-band top, the formation energy is 1.31 eV at a charge of +2, 4.47 eV at −1 and 7.80 eV at −2. By these runs those charges are never stable, and in a larger cell the defect may not keep them."]}, "run_times": {"this_property": ["Our DFT code, r²SCAN single point (8 atoms, 54 k-points): 9 s on 4 vCPUs (Intel Xeon).", "Our DFT code, HSE06 single point with band energies (8 atoms, 54 k-points, bands at 1 k-point): 18 s on 16 vCPUs (AMD EPYC).", "Our DFT code, r²SCAN single point with band energies (8 atoms, 108 k-points, bands at 4 k-points): 9 s on 4 vCPUs (AMD EPYC).", "Our DFT code, r²SCAN DFPT Γ-point phonons, permittivity and Born charges with their ground state (8 atoms, 5×5×5 k-mesh, further k-points of its own for the field's response): 16 s on 16 vCPUs (AMD EPYC).", "pydefect, finite-size charge corrections, 18 runs: 2 to 3 s each on 4 vCPUs, summing to 39 s.", "Its runs, timed or not, include those on the perfect crystal, and any on an element, but not those behind its hull of competing phases."]}}